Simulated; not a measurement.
{"formula": "K3MoF7", "space_group": "Cm", "property": "magnetic ordering temperature, exchange couplings and magnons", "method": {"name": "r²SCAN+U (U = 2.7 eV on Mo) fit to collinear orders' energies, with a classical Monte Carlo", "program": "The DFT code and UppASD 6.0.2", "known_error": "On oxides and fluorides with a U it was mostly too low, and came within a quarter of the measured ordering temperature for 7 of 9 in our first test but only 1 of 11 in a second, where it gave 0.1 to 2 times the measured one, and it was far too high for a ferromagnetic iodide."}, "notes": ["These values belong to the calculated collinear order, which may well not be the real one, and another order would have others.", "The couplings are from the energies of collinear orders, with the relaxed crystal held. 10 runs were made, in cells of up to 22 atoms. The k-meshes have 24 to 32 points.", "They are fitted to E = −Σ J e·e over pairs of unit vectors, so a positive J favours parallel spins. There are 5 couplings, out to 8.1 Å, which take in those of longer bonds. They have as many terms as there are energies, so nothing tests the fit.", "The Curie–Weiss temperature is much rougher than an ordering temperature, and can have the wrong sign where couplings compete.", "A coupling's neighbours are the number of such pairs that an atom of its first site has, on average.", "With the same couplings, quantum spins S would have mean-field and Curie–Weiss temperatures (S + 1)/S times as large as these classical ones.", "With a U the couplings and magnons may still be too strong. Classical spins order too low, which can hide that in the temperature.", "The remaining notes are on the crystal's structure and ground state.", "The gap in r²SCAN+U may be too narrow, but a U on Mo or W can also open a gap in a crystal that is really a metal.", "r²SCAN+U can choose the wrong magnetic order, or give one to a crystal that really has none."], "caution": "The crystal's structure or ground state is in some doubt; see the notes after the results.", "values": {"curie_temperature_K": 0.19, "mean_field_temperature_K": 0.33, "curie_weiss_temperature_K": 0.33, "model_keeps_the_order": true, "magnon_bandwidth_meV": 0.18, "mean_spins_with_what_they_induce_μB": {"Mo": 2.0}, "chief_couplings": [{"pair": "Mo–Mo", "distance_Å": 5.85, "neighbours": 4, "J_meV": 0.02}, {"pair": "Mo–Mo", "distance_Å": 6.76, "neighbours": 2, "J_meV": 0.0}, {"pair": "Mo–Mo", "distance_Å": 6.9, "neighbours": 4, "J_meV": 0.0}, {"pair": "Mo–Mo", "distance_Å": 7.21, "neighbours": 2, "J_meV": 0.0}, {"pair": "Mo–Mo", "distance_Å": 8.13, "neighbours": 2, "J_meV": 0.0}]}, "structure": {"cell": {"a": 8.416, "b": 8.129, "c": 6.759, "beta": 124.55}, "sites": [["K", "2a", 0, 0, 0], ["K", "4b", 0.007, 0.2662, 0.517], ["Mo", "2a", 0.4595, 0, 0.9831], ["F", "2a", 0.1666, 0, 0.7637], ["F", "2a", 0.3655, 0, 0.2047], ["F", "2a", 0.6357, 0, 0.8695], ["F", "4b", 0.1379, 0.3333, 0.2296], ["F", "4b", 0.3784, 0.213, 0.7865]], "relaxed_in": "r²SCAN+U (U = 2.7 eV on Mo)", "starting_structure": "a calculated one from the Open Quantum Materials Database"}, "ground_state": {"method": "r²SCAN+U", "program": "dft", "energy_above_hull_meV_per_atom": 0, "magnetic_order": "ferromagnetic", "kind_of_order_is_decided_in_this_method": false}, "notes_on_the_results": {"notes": ["All of one atom's couplings add up to: Mo +0.09 meV.", "In the model this order is stable against every small turn, so no spiral, canting or other order lies lower.", "The magnons are from linear spin-wave theory without anisotropy, and the long waves' energy doesn't go as the square of their wavevector, so no stiffness is given for them.", "The remaining notes are on the crystal's structure and ground state.", "The magnetic order is undecided, since the lowest states are too close to rank with confidence."]}, "run_times": {"this_property": ["r²SCAN+U single point, 6 runs (22 atoms, 30 k-points, spin-polarised): 30 s to 2.1 min each on 4 vCPUs (Intel Xeon), summing to 5.3 min.", "r²SCAN+U single point, 4 runs (22 atoms, spin-polarised): from 15 s to 24 s (both of those: 32 k-points) on 16 vCPUs (Intel Xeon), summing to 76 s.", "UppASD, classical Heisenberg Monte Carlo temperature scan with the model's ground state and spin waves (1 spin and 7 couplings per cell, supercells of some thousands of spins): 24 s on 16 vCPUs (AMD EPYC).", "Together these used 48 vCPU-minutes."]}}